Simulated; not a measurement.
{"material": "amorphous Al₀.₉B₀.₁O₁.₅ on GaN", "family": "amorphous insulators on GaN and silicon carbide", "design": {"channel": "GaN", "host": "Al", "guest": "B", "share": 0.1, "nitrogen": 0}, "what": "one periodic stack of amorphous Al₀.₉B₀.₁O₁.₅ and GaN(0001), with two interfaces", "formula": "Al47Ga120B5H18N120O87", "method": "Quenched from the melt with the learned potential PET-MAD, and partly relaxed in r²SCAN with the channel's inner planes held. The barriers use this stack's line-up, HSE06 edges for the channel, and dielectric-dependent PBE0 edges for the vibrating glass. The channel is two mirrored halves, whose backs are capped with hydrogen and face each other across a gap.", "check_against_measurements": {"summary": "Barriers for holes were compared with 18 photoemission values from three groups, mostly of simple oxides on GaN. A change of insulator within one group's values was 0.63 eV off, against 1.03 eV for predicting no change, but among the metal oxides alone it was hardly better than predicting no change. Barriers for electrons failed the same check (1.6 eV off, no better than no change), and oxynitrides, the interface's own dipole and the other properties are unchecked.", "properties": {"barrier for holes": {"bar": "missed, with an error in a change of 0.63 eV, where 0.5 was allowed and predicting no change gives 1.03", "least_change_taken_as_resolved": "0.65 eV"}}, "failed": {"barrier for electrons": "an error in a change of 1.63 eV, against a bar of 0.50 and 1.60 for predicting no change"}}, "known_limit": "Against 12 measured cases on GaN and SiC, ten of this method's conduction edges were within about 0.8 eV, as often high as low. MgO's was about 3 eV too low, and that of an oxide of Al and Ti 1.5 eV too high. So a change in the barrier for electrons between insulators was no better than predicting none.", "caveats": ["By our own rule, a cell is partly crystallised if its cations' strongest Bragg peak is over half a perfect crystal's. Glassy ones have 0.15 to 0.4 of it, and some lie between.", "The hybrid's gaps of these glasses can miss those of real films by about 2 eV either way. Silica's is 9.9 eV against a measured 8.9 (Afanas'ev and Stesmans, 2000), and MgO's barriers on GaN are 2.3 eV for holes and 0.1 for electrons, against a measured 1.2 and 2.8 (Supardan and colleagues, 2019)."], "against_photoemission": "This very pair wasn't compared. In the check's Al₂O₃ on GaN, the insulator's conduction edge over the channel's valence edge is 0.13 eV above the median of 3 series of measurements (whose values span 0.8 eV), and the barrier for holes is within 0.1 eV of the median of 2 series of measurements (whose values span 0.8 eV). This design may miss by another amount.", "quench_ps": 13.8, "partly_crystallised": false, "strongest_bragg_peak_of_the_cations": 0.222, "barriers_ev": {"electrons": 2.993, "holes": 1.221}, "r2scan_gap_at_one_k_point_ev": 1.29, "largest_force_left_ev_angstrom": 0.079, "structure_from_learned_potential": {"lattice_angstrom": [[9.567, 5.524, 0.0], [-9.567, 5.524, 0.0], [0.0, 0.0, 46.678]], "sites_fractional": [["Ga", 0.9934, 0.4888, 0.6049], ["Ga", 0.1709, 0.8385, 0.5999], ["Ga", 0.9989, 0.9955, 0.5983], ["Ga", 0.1659, 0.3363, 0.6017], ["Ga", 0.3373, 0.6681, 0.6022], ["Ga", 0.34, 0.1694, 0.6009], ["Ga", 0.4995, 0.4948, 0.6023], ["Ga", 0.6652, 0.8317, 0.5984], ["Ga", 0.4982, 0.9984, 0.5984], ["Ga", 0.6652, 0.3374, 0.6013], ["Ga", 0.8405, 0.6629, 0.6033], ["Ga", 0.8408, 0.1677, 0.5985], ["N", 0.165, 0.6631, 0.591], ["N", 0.3348, 0.0021, 0.5852], ["N", 0.1684, 0.1679, 0.5891], ["N", 0.3361, 0.5015, 0.5879], ["N", 0.4987, 0.8307, 0.5859], ["N", 0.5012, 0.3352, 0.5859], ["N", 0.6708, 0.6634, 0.5901], ["N", 0.8323, 0.9964, 0.5851], ["N", 0.6695, 0.1685, 0.5889], ["N", 0.837, 0.4998, 0.5878], ["N", 0.9997, 0.828, 0.5864], ["N", 0.0036, 0.3359, 0.586], ["Ga", 0.1659, 0.6651, 0.5469], ["Ga", 0.3331, 0.0005, 0.5444], ["Ga", 0.1677, 0.1677, 0.546], ["Ga", 0.334, 0.5003, 0.546], ["Ga", 0.4991, 0.8324, 0.5446], ["Ga", 0.5002, 0.3338, 0.545], ["Ga", 0.6676, 0.6651, 0.5463], ["Ga", 0.8332, 0.9996, 0.5442], ["Ga", 0.6672, 0.1677, 0.5457], ["Ga", 0.8347, 0.5004, 0.5461], ["Ga", 0.9994, 0.8316, 0.5451], ["Ga", 0.0012, 0.3349, 0.5451], ["N", 0.0, 0.5, 0.5317], ["N", 0.1667, 0.8333, 0.5317], ["N", 0.0, 0.0, 0.5317], ["N", 0.1667, 0.3333, 0.5317], ["N", 0.3333, 0.6667, 0.5317], ["N", 0.3333, 0.1667, 0.5317], ["N", 0.5, 0.5, 0.5317], ["N", 0.6667, 0.8333, 0.5317], ["N", 0.5, 0.0, 0.5317], ["N", 0.6667, 0.3333, 0.5317], ["N", 0.8333, 0.6667, 0.5317], ["N", 0.8333, 0.1667, 0.5317], ["Ga", 0.0, 0.5, 0.4898], ["Ga", 0.1667, 0.8333, 0.4898], ["Ga", 0.0, 0.0, 0.4898], ["Ga", 0.1667, 0.3333, 0.4898], ["Ga", 0.3333, 0.6667, 0.4898], ["Ga", 0.3333, 0.1667, 0.4898], ["Ga", 0.5, 0.5, 0.4898], ["Ga", 0.6667, 0.8333, 0.4898], ["Ga", 0.5, 0.0, 0.4898], ["Ga", 0.6667, 0.3333, 0.4898], ["Ga", 0.8333, 0.6667, 0.4898], ["Ga", 0.8333, 0.1667, 0.4898], ["N", 0.1667, 0.6667, 0.4761], ["N", 0.3333, 1.0, 0.4761], ["N", 0.1667, 0.1667, 0.4761], ["N", 0.3333, 0.5, 0.4761], ["N", 0.5, 0.8333, 0.4761], ["N", 0.5, 0.3333, 0.4761], ["N", 0.6667, 0.6667, 0.4761], ["N", 0.8333, 1.0, 0.4761], ["N", 0.6667, 0.1667, 0.4761], ["N", 0.8333, 0.5, 0.4761], ["N", 0.0, 0.8333, 0.4761], ["N", 1.0, 0.3333, 0.4761], ["Ga", 0.1667, 0.6667, 0.4342], ["Ga", 0.3333, 1.0, 0.4342], ["Ga", 0.1667, 0.1667, 0.4342], ["Ga", 0.3333, 0.5, 0.4342], ["Ga", 0.5, 0.8333, 0.4342], ["Ga", 0.5, 0.3333, 0.4342], ["Ga", 0.6667, 0.6667, 0.4342], ["Ga", 0.8333, 1.0, 0.4342], ["Ga", 0.6667, 0.1667, 0.4342], ["Ga", 0.8333, 0.5, 0.4342], ["Ga", 0.0, 0.8333, 0.4342], ["Ga", 1.0, 0.3333, 0.4342], ["N", 0.0, 0.5, 0.4205], ["N", 0.1667, 0.8333, 0.4205], ["N", 0.0, 0.0, 0.4205], ["N", 0.1667, 0.3333, 0.4205], ["N", 0.3333, 0.6667, 0.4205], ["N", 0.3333, 0.1667, 0.4205], ["N", 0.5, 0.5, 0.4205], ["N", 0.6667, 0.8333, 0.4205], ["N", 0.5, 0.0, 0.4205], ["N", 0.6667, 0.3333, 0.4205], ["N", 0.8333, 0.6667, 0.4205], ["N", 0.8333, 0.1667, 0.4205], ["Ga", 0.0, 0.5, 0.3785], ["Ga", 0.1667, 0.8333, 0.3785], ["Ga", 0.0, 0.0, 0.3785], ["Ga", 0.1667, 0.3333, 0.3785], ["Ga", 0.3333, 0.6667, 0.3785], ["Ga", 0.3333, 0.1667, 0.3785], ["Ga", 0.5, 0.5, 0.3785], ["Ga", 0.6667, 0.8333, 0.3785], ["Ga", 0.5, 0.0, 0.3785], ["Ga", 0.6667, 0.3333, 0.3785], ["Ga", 0.8333, 0.6667, 0.3785], ["Ga", 0.8333, 0.1667, 0.3785], ["N", 0.1667, 0.6667, 0.3648], ["N", 0.3333, 1.0, 0.3648], ["N", 0.1667, 0.1667, 0.3648], ["N", 0.3333, 0.5, 0.3648], ["N", 0.5, 0.8333, 0.3648], ["N", 0.5, 0.3333, 0.3648], ["N", 0.6667, 0.6667, 0.3648], ["N", 0.8333, 1.0, 0.3648], ["N", 0.6667, 0.1667, 0.3648], ["N", 0.8333, 0.5, 0.3648], ["N", 0.0, 0.8333, 0.3648], ["N", 1.0, 0.3333, 0.3648], ["H", 0.3333, 1.0, 0.343], ["H", 0.1667, 0.1667, 0.343], ["H", 0.3333, 0.5, 0.343], ["H", 0.5, 0.8333, 0.343], ["H", 0.6667, 0.6667, 0.343], ["H", 0.6667, 0.1667, 0.343], ["H", 0.8333, 0.5, 0.343], ["H", 0.0, 0.8333, 0.343], ["H", 1.0, 0.3333, 0.343], ["Ga", 0.0037, 0.5013, 0.0022], ["Ga", 0.1688, 0.8332, 0.9989], ["Ga", 0.0042, 0.0017, 0.0023], ["Ga", 0.1688, 0.3311, 0.0023], ["Ga", 0.3311, 0.6627, 0.9973], ["Ga", 0.3313, 0.164, 0.9977], ["Ga", 0.502, 0.4998, 0.0007], ["Ga", 0.6735, 0.8329, 0.0003], ["Ga", 0.5019, 0.9985, 0.0006], ["Ga", 0.6703, 0.3328, 0.0004], ["Ga", 0.8342, 0.6652, 0.0017], ["Ga", 0.8356, 0.1663, 0.0028], ["N", 0.1702, 0.6676, 0.0135], ["N", 0.3341, 0.9995, 0.013], ["N", 0.1705, 0.1681, 0.0154], ["N", 0.3345, 0.4996, 0.0134], ["N", 0.5006, 0.8272, 0.0121], ["N", 0.5018, 0.3316, 0.0122], ["N", 0.6674, 0.6644, 0.0147], ["N", 0.8345, 0.0005, 0.0149], ["N", 0.6699, 0.1679, 0.0149], ["N", 0.8358, 0.4991, 0.0147], ["N", 0.0013, 0.8321, 0.0136], ["N", 0.003, 0.3334, 0.0145], ["Ga", 0.1682, 0.6677, 0.0554], ["Ga", 0.3331, 0.0003, 0.055], ["Ga", 0.1679, 0.1671, 0.0563], ["Ga", 0.3339, 0.5009, 0.0555], ["Ga", 0.4998, 0.8319, 0.0548], ["Ga", 0.4998, 0.3325, 0.0549], ["Ga", 0.6666, 0.6664, 0.0561], ["Ga", 0.8332, 0.9996, 0.0564], ["Ga", 0.6667, 0.1669, 0.0562], ["Ga", 0.8332, 0.4995, 0.0562], ["Ga", 0.0006, 0.833, 0.0556], ["Ga", 0.0005, 0.3333, 0.0564], ["N", 0.0, 0.5, 0.0694], ["N", 0.1667, 0.8333, 0.0694], ["N", 0.0, 0.0, 0.0694], ["N", 0.1667, 0.3333, 0.0694], ["N", 0.3333, 0.6667, 0.0694], ["N", 0.3333, 0.1667, 0.0694], ["N", 0.5, 0.5, 0.0694], ["N", 0.6667, 0.8333, 0.0694], ["N", 0.5, 0.0, 0.0694], ["N", 0.6667, 0.3333, 0.0694], ["N", 0.8333, 0.6667, 0.0694], ["N", 0.8333, 0.1667, 0.0694], ["Ga", 0.0, 0.5, 0.1113], ["Ga", 0.1667, 0.8333, 0.1113], ["Ga", 0.0, 0.0, 0.1113], ["Ga", 0.1667, 0.3333, 0.1113], ["Ga", 0.3333, 0.6667, 0.1113], ["Ga", 0.3333, 0.1667, 0.1113], ["Ga", 0.5, 0.5, 0.1113], ["Ga", 0.6667, 0.8333, 0.1113], ["Ga", 0.5, 0.0, 0.1113], ["Ga", 0.6667, 0.3333, 0.1113], ["Ga", 0.8333, 0.6667, 0.1113], ["Ga", 0.8333, 0.1667, 0.1113], ["N", 0.1667, 0.6667, 0.125], ["N", 0.3333, 1.0, 0.125], ["N", 0.1667, 0.1667, 0.125], ["N", 0.3333, 0.5, 0.125], ["N", 0.5, 0.8333, 0.125], ["N", 0.5, 0.3333, 0.125], ["N", 0.6667, 0.6667, 0.125], ["N", 0.8333, 1.0, 0.125], ["N", 0.6667, 0.1667, 0.125], ["N", 0.8333, 0.5, 0.125], ["N", 0.0, 0.8333, 0.125], ["N", 1.0, 0.3333, 0.125], ["Ga", 0.1667, 0.6667, 0.1669], ["Ga", 0.3333, 1.0, 0.1669], ["Ga", 0.1667, 0.1667, 0.1669], ["Ga", 0.3333, 0.5, 0.1669], ["Ga", 0.5, 0.8333, 0.1669], ["Ga", 0.5, 0.3333, 0.1669], ["Ga", 0.6667, 0.6667, 0.1669], ["Ga", 0.8333, 1.0, 0.1669], ["Ga", 0.6667, 0.1667, 0.1669], ["Ga", 0.8333, 0.5, 0.1669], ["Ga", 0.0, 0.8333, 0.1669], ["Ga", 1.0, 0.3333, 0.1669], ["N", 0.0, 0.5, 0.1806], ["N", 0.1667, 0.8333, 0.1806], ["N", 0.0, 0.0, 0.1806], ["N", 0.1667, 0.3333, 0.1806], ["N", 0.3333, 0.6667, 0.1806], ["N", 0.3333, 0.1667, 0.1806], ["N", 0.5, 0.5, 0.1806], ["N", 0.6667, 0.8333, 0.1806], ["N", 0.5, 0.0, 0.1806], ["N", 0.6667, 0.3333, 0.1806], ["N", 0.8333, 0.6667, 0.1806], ["N", 0.8333, 0.1667, 0.1806], ["Ga", 0.0, 0.5, 0.2226], ["Ga", 0.1667, 0.8333, 0.2226], ["Ga", 0.0, 0.0, 0.2226], ["Ga", 0.1667, 0.3333, 0.2226], ["Ga", 0.3333, 0.6667, 0.2226], ["Ga", 0.3333, 0.1667, 0.2226], ["Ga", 0.5, 0.5, 0.2226], ["Ga", 0.6667, 0.8333, 0.2226], ["Ga", 0.5, 0.0, 0.2226], ["Ga", 0.6667, 0.3333, 0.2226], ["Ga", 0.8333, 0.6667, 0.2226], ["Ga", 0.8333, 0.1667, 0.2226], ["N", 0.1667, 0.6667, 0.2363], ["N", 0.3333, 1.0, 0.2363], ["N", 0.1667, 0.1667, 0.2363], ["N", 0.3333, 0.5, 0.2363], ["N", 0.5, 0.8333, 0.2363], ["N", 0.5, 0.3333, 0.2363], ["N", 0.6667, 0.6667, 0.2363], ["N", 0.8333, 1.0, 0.2363], ["N", 0.6667, 0.1667, 0.2363], ["N", 0.8333, 0.5, 0.2363], ["N", 0.0, 0.8333, 0.2363], ["N", 1.0, 0.3333, 0.2363], ["H", 0.3333, 1.0, 0.2581], ["H", 0.1667, 0.1667, 0.2581], ["H", 0.3333, 0.5, 0.2581], ["H", 0.5, 0.8333, 0.2581], ["H", 0.6667, 0.6667, 0.2581], ["H", 0.6667, 0.1667, 0.2581], ["H", 0.8333, 0.5, 0.2581], ["H", 0.0, 0.8333, 0.2581], ["H", 1.0, 0.3333, 0.2581], ["Al", 0.3484, 0.4902, 0.9408], ["O", 0.8928, 0.5475, 0.9119], ["O", 0.3014, 0.623, 0.958], ["O", 0.1206, 0.9207, 0.7442], ["B", 0.0261, 0.2059, 0.7973], ["Al", 0.4351, 0.1591, 0.7037], ["O", 0.5455, 0.7408, 0.8628], ["O", 0.4506, 0.4839, 0.8681], ["Al", 0.7523, 0.7776, 0.7369], ["O", 0.7325, 0.9695, 0.9204], ["Al", 0.605, 0.2921, 0.8113], ["O", 0.0167, 0.1244, 0.9193], ["Al", 0.3141, 0.3188, 0.8788], ["O", 0.4961, 0.7675, 0.814], ["O", 0.36, 0.2565, 0.6885], ["O", 0.1394, 0.2728, 0.8689], ["O", 0.8373, 0.5108, 0.6843], ["O", 0.7262, 0.1221, 0.7339], ["O", 0.6628, 0.8688, 0.6375], ["O", 0.3172, 0.8754, 0.9232], ["Al", 0.9931, 0.2117, 0.891], ["Al", 0.1693, 0.1831, 0.9426], ["Al", 0.5602, 0.0079, 0.796], ["Al", 0.6792, 0.6636, 0.9467], ["B", 0.1714, 0.0598, 0.7476], ["O", 0.0189, 0.9361, 0.6894], ["O", 0.5603, 0.9412, 0.6864], ["O", 0.1607, 0.341, 0.9601], ["O", 0.7049, 0.3305, 0.9601], ["O", 0.0739, 0.2444, 0.6901], ["O", 0.2954, 0.3335, 0.9174], ["O", 0.9823, 0.4753, 0.9622], ["O", 0.1768, 0.6148, 0.8997], ["O", 0.4984, 0.207, 0.7392], ["O", 0.5867, 0.242, 0.6817], ["Al", 0.7169, 0.0795, 0.6964], ["O", 0.0494, 0.4501, 0.8542], ["O", 0.9574, 0.6077, 0.8633], ["Al", 0.7173, 0.5932, 0.7911], ["O", 0.3953, 0.1331, 0.887], ["Al", 0.8105, 0.056, 0.7562], ["O", 0.644, 0.1916, 0.786], ["O", 0.1821, 0.903, 0.6373], ["O", 0.1568, 0.2437, 0.8092], ["O", 0.5979, 0.4812, 0.6975], ["O", 0.1442, 0.136, 0.7272], ["Al", 0.8088, 0.0701, 0.8344], ["O", 0.4509, 0.9516, 0.6364], ["O", 0.6679, 0.3878, 0.6388], ["O", 0.336, 0.4862, 0.6921], ["O", 0.6767, 0.9573, 0.7804], ["Al", 0.6854, 0.0397, 0.8938], ["O", 0.3048, 0.7976, 0.8456], ["O", 0.4614, 0.461, 0.6415], ["O", 0.8488, 0.1786, 0.9605], ["O", 0.6312, 0.1477, 0.9125], ["O", 0.2762, 0.5202, 0.831], ["Al", 0.447, 0.0261, 0.9033], ["O", 0.5441, 0.2096, 0.8449], ["O", 0.3703, 0.3916, 0.7379], ["B", 0.9242, 0.6272, 0.6702], ["O", 0.9028, 0.1554, 0.6347], ["Al", 0.3135, 0.7042, 0.9225], ["O", 0.8262, 0.2438, 0.6797], ["O", 0.9749, 0.3435, 0.9099], ["O", 0.3246, 0.9946, 0.6903], ["Al", 0.8323, 0.9872, 0.6494], ["O", 0.7564, 0.4593, 0.8117], ["Al", 0.0052, 0.5055, 0.8886], ["Al", 0.0031, 0.3397, 0.947], ["Al", 0.5105, 0.3459, 0.6632], ["O", 0.0428, 0.731, 0.6834], ["Al", 0.3358, 0.5028, 0.6553], ["O", 0.6032, 0.6149, 0.8148], ["O", 0.0151, 0.0408, 0.9645], ["O", 0.9034, 0.6802, 0.6438], ["Al", 0.9428, 0.7196, 0.8901], ["Al", 0.4657, 0.6028, 0.8349], ["O", 0.1685, 0.3851, 0.6406], ["Al", 0.5088, 0.8501, 0.6554], ["Al", 0.4878, 0.5347, 0.7145], ["O", 0.8874, 0.7158, 0.8112], ["O", 0.2548, 0.1368, 0.7697], ["O", 0.5386, 0.0212, 0.9633], ["O", 0.9339, 0.8376, 0.8673], ["Al", 0.9866, 0.064, 0.705], ["O", 0.831, 0.9311, 0.8225], ["O", 0.7972, 0.6146, 0.9627], ["B", 0.4289, 0.1839, 0.8594], ["Al", 0.8655, 0.0009, 0.943], ["Al", 0.6648, 0.8045, 0.8004], ["O", 0.8638, 0.9629, 0.7345], ["O", 0.6912, 0.6574, 0.91], ["Al", 0.9542, 0.8713, 0.8311], ["Al", 0.5481, 0.6363, 0.8901], ["Al", 0.6734, 0.2416, 0.7483], ["O", 0.8532, 0.6985, 0.7255], ["O", 0.941, 0.4201, 0.6421], ["Al", 0.2482, 0.3023, 0.7072], ["O", 0.7426, 0.8312, 0.9634], ["Al", 0.2682, 0.1589, 0.8083], ["Al", 0.9929, 0.2978, 0.6605], ["O", 0.3011, 0.1692, 0.9601], ["O", 0.3847, 0.9535, 0.7973], ["Al", 0.028, 0.8207, 0.7148], ["O", 0.9507, 0.2272, 0.8197], ["O", 0.3284, 0.2154, 0.8487], ["O", 0.7421, 0.7537, 0.7737], ["O", 0.629, 0.4812, 0.7599], ["Al", 0.7618, 0.3484, 0.6656], ["O", 0.3957, 0.178, 0.6382], ["O", 0.382, 0.6749, 0.6428], ["O", 0.8358, 0.1182, 0.8713], ["O", 0.0817, 0.8298, 0.9135], ["O", 0.6318, 0.0198, 0.8319], ["Al", 0.9214, 0.5909, 0.8259], ["Al", 0.031, 0.8615, 0.6569], ["O", 0.147, 0.8044, 0.9607], ["Al", 0.1227, 0.3516, 0.8375], ["O", 0.1486, 0.9651, 0.8197], ["Al", 0.1884, 0.6167, 0.8407], ["Al", 0.2304, 0.8544, 0.8153], ["O", 0.5117, 0.9384, 0.8821], ["Al", 0.4908, 0.8557, 0.8474], ["O", 0.7936, 0.401, 0.7362], ["O", 0.4261, 0.6321, 0.9152], ["O", 0.101, 0.6636, 0.8138], ["B", 0.1747, 0.8385, 0.9327], ["Al", 0.6773, 0.1631, 0.9484], ["Al", 0.3481, 0.0132, 0.654], ["Al", 0.7407, 0.509, 0.721], ["O", 0.5069, 0.5355, 0.9609], ["O", 0.4519, 0.2883, 0.7983], ["O", 0.9734, 0.1682, 0.7717], ["O", 0.8286, 0.0134, 0.6853], ["O", 0.5884, 0.7065, 0.7229], ["Al", 0.452, 0.3209, 0.76], ["O", 0.9516, 0.9409, 0.6363], ["Al", 0.8438, 0.4979, 0.9467]]}, "structure_after_r2scan": {"lattice_angstrom": [[9.567, 5.524, 0.0], [-9.567, 5.524, 0.0], [0.0, 0.0, 46.678]], "sites_fractional": [["Ga", 0.9922, 0.4889, 0.605], ["Ga", 0.1692, 0.8385, 0.6002], ["Ga", 0.9978, 0.9955, 0.5986], ["Ga", 0.1643, 0.3363, 0.6017], ["Ga", 0.3364, 0.668, 0.602], ["Ga", 0.339, 0.1691, 0.6011], ["Ga", 0.4979, 0.4943, 0.6023], ["Ga", 0.6643, 0.8321, 0.5985], ["Ga", 0.4966, 0.998, 0.5985], ["Ga", 0.6641, 0.3377, 0.6016], ["Ga", 0.8394, 0.6631, 0.6036], ["Ga", 0.8396, 0.1676, 0.5986], ["N", 0.1643, 0.6637, 0.591], ["N", 0.3333, 0.0017, 0.5853], ["N", 0.1673, 0.1679, 0.5891], ["N", 0.3349, 0.5014, 0.5877], ["N", 0.4979, 0.8309, 0.5858], ["N", 0.5002, 0.3351, 0.586], ["N", 0.6695, 0.6635, 0.5901], ["N", 0.8317, 0.9966, 0.5851], ["N", 0.6682, 0.1684, 0.5889], ["N", 0.8359, 0.5, 0.5879], ["N", 0.9987, 0.8283, 0.5865], ["N", 0.0022, 0.3358, 0.586], ["Ga", 0.1657, 0.6652, 0.5471], ["Ga", 0.3329, 0.0005, 0.5446], ["Ga", 0.1675, 0.1677, 0.5462], ["Ga", 0.3338, 0.5003, 0.546], ["Ga", 0.4991, 0.8325, 0.5447], ["Ga", 0.5001, 0.3337, 0.5452], ["Ga", 0.6675, 0.6651, 0.5465], ["Ga", 0.8332, 0.9997, 0.5444], ["Ga", 0.667, 0.1677, 0.546], ["Ga", 0.8345, 0.5005, 0.5463], ["Ga", 0.9993, 0.8317, 0.5453], ["Ga", 0.0011, 0.3349, 0.5452], ["N", 0.0, 0.5, 0.5317], ["N", 0.1667, 0.8333, 0.5317], ["N", 0.0, 0.0, 0.5317], ["N", 0.1667, 0.3333, 0.5317], ["N", 0.3333, 0.6667, 0.5317], ["N", 0.3333, 0.1667, 0.5317], ["N", 0.5, 0.5, 0.5317], ["N", 0.6667, 0.8333, 0.5317], ["N", 0.5, 0.0, 0.5317], ["N", 0.6667, 0.3333, 0.5317], ["N", 0.8333, 0.6667, 0.5317], ["N", 0.8333, 0.1667, 0.5317], ["Ga", 0.0, 0.5, 0.4898], ["Ga", 0.1667, 0.8333, 0.4898], ["Ga", 0.0, 0.0, 0.4898], ["Ga", 0.1667, 0.3333, 0.4898], ["Ga", 0.3333, 0.6667, 0.4898], ["Ga", 0.3333, 0.1667, 0.4898], ["Ga", 0.5, 0.5, 0.4898], ["Ga", 0.6667, 0.8333, 0.4898], ["Ga", 0.5, 0.0, 0.4898], ["Ga", 0.6667, 0.3333, 0.4898], ["Ga", 0.8333, 0.6667, 0.4898], ["Ga", 0.8333, 0.1667, 0.4898], ["N", 0.1667, 0.6667, 0.4761], ["N", 0.3333, 1.0, 0.4761], ["N", 0.1667, 0.1667, 0.4761], ["N", 0.3333, 0.5, 0.4761], ["N", 0.5, 0.8333, 0.4761], ["N", 0.5, 0.3333, 0.4761], ["N", 0.6667, 0.6667, 0.4761], ["N", 0.8333, 1.0, 0.4761], ["N", 0.6667, 0.1667, 0.4761], ["N", 0.8333, 0.5, 0.4761], ["N", 0.0, 0.8333, 0.4761], ["N", 1.0, 0.3333, 0.4761], ["Ga", 0.1667, 0.6667, 0.4342], ["Ga", 0.3333, 1.0, 0.4342], ["Ga", 0.1667, 0.1667, 0.4342], ["Ga", 0.3333, 0.5, 0.4342], ["Ga", 0.5, 0.8333, 0.4342], ["Ga", 0.5, 0.3333, 0.4342], ["Ga", 0.6667, 0.6667, 0.4342], ["Ga", 0.8333, 1.0, 0.4342], ["Ga", 0.6667, 0.1667, 0.4342], ["Ga", 0.8333, 0.5, 0.4342], ["Ga", 0.0, 0.8333, 0.4342], ["Ga", 1.0, 0.3333, 0.4342], ["N", 0.0, 0.5, 0.4205], ["N", 0.1667, 0.8333, 0.4205], ["N", 0.0, 0.0, 0.4205], ["N", 0.1667, 0.3333, 0.4205], ["N", 0.3333, 0.6667, 0.4205], ["N", 0.3333, 0.1667, 0.4205], ["N", 0.5, 0.5, 0.4205], ["N", 0.6667, 0.8333, 0.4205], ["N", 0.5, 0.0, 0.4205], ["N", 0.6667, 0.3333, 0.4205], ["N", 0.8333, 0.6667, 0.4205], ["N", 0.8333, 0.1667, 0.4205], ["Ga", 0.0, 0.5, 0.3785], ["Ga", 0.1667, 0.8333, 0.3785], ["Ga", 0.0, 0.0, 0.3785], ["Ga", 0.1667, 0.3333, 0.3785], ["Ga", 0.3333, 0.6667, 0.3785], ["Ga", 0.3333, 0.1667, 0.3785], ["Ga", 0.5, 0.5, 0.3785], ["Ga", 0.6667, 0.8333, 0.3785], ["Ga", 0.5, 0.0, 0.3785], ["Ga", 0.6667, 0.3333, 0.3785], ["Ga", 0.8333, 0.6667, 0.3785], ["Ga", 0.8333, 0.1667, 0.3785], ["N", 0.1667, 0.6667, 0.3648], ["N", 0.3333, 1.0, 0.3648], ["N", 0.1667, 0.1667, 0.3648], ["N", 0.3333, 0.5, 0.3648], ["N", 0.5, 0.8333, 0.3648], ["N", 0.5, 0.3333, 0.3648], ["N", 0.6667, 0.6667, 0.3648], ["N", 0.8333, 1.0, 0.3648], ["N", 0.6667, 0.1667, 0.3648], ["N", 0.8333, 0.5, 0.3648], ["N", 0.0, 0.8333, 0.3648], ["N", 1.0, 0.3333, 0.3648], ["H", 0.3333, 1.0, 0.343], ["H", 0.1667, 0.1667, 0.343], ["H", 0.3333, 0.5, 0.343], ["H", 0.5, 0.8333, 0.343], ["H", 0.6667, 0.6667, 0.343], ["H", 0.6667, 0.1667, 0.343], ["H", 0.8333, 0.5, 0.343], ["H", 0.0, 0.8333, 0.343], ["H", 1.0, 0.3333, 0.343], ["Ga", 0.0016, 0.5031, 0.0017], ["Ga", 0.1663, 0.8342, 0.9985], ["Ga", 0.0024, 0.003, 0.0017], ["Ga", 0.1662, 0.3326, 0.0019], ["Ga", 0.3296, 0.6644, 0.9976], ["Ga", 0.329, 0.1659, 0.9973], ["Ga", 0.5003, 0.5013, 0.0002], ["Ga", 0.672, 0.8345, 0.0001], ["Ga", 0.4999, 0.9997, 0.0005], ["Ga", 0.6686, 0.3339, 0.0002], ["Ga", 0.832, 0.6664, 0.0015], ["Ga", 0.8338, 0.1679, 0.0026], ["N", 0.1683, 0.6691, 0.0134], ["N", 0.3319, 0.0008, 0.0127], ["N", 0.1683, 0.1695, 0.0152], ["N", 0.3328, 0.5004, 0.0133], ["N", 0.4996, 0.829, 0.0122], ["N", 0.5003, 0.3331, 0.0121], ["N", 0.6657, 0.6659, 0.0146], ["N", 0.8331, 0.002, 0.0148], ["N", 0.6685, 0.1691, 0.0148], ["N", 0.8341, 0.5006, 0.0145], ["N", 0.9993, 0.8335, 0.0135], ["N", 0.0011, 0.3352, 0.0144], ["Ga", 0.1678, 0.6678, 0.0553], ["Ga", 0.3327, 0.0004, 0.0548], ["Ga", 0.1677, 0.1672, 0.0561], ["Ga", 0.3336, 0.5007, 0.0554], ["Ga", 0.4997, 0.8321, 0.0547], ["Ga", 0.4995, 0.3327, 0.0547], ["Ga", 0.6664, 0.6665, 0.0559], ["Ga", 0.8331, 0.9999, 0.0562], ["Ga", 0.6666, 0.1671, 0.0561], ["Ga", 0.8331, 0.4998, 0.056], ["Ga", 0.0004, 0.8333, 0.0554], ["Ga", 0.0004, 0.3336, 0.0562], ["N", 0.0, 0.5, 0.0694], ["N", 0.1667, 0.8333, 0.0694], ["N", 0.0, 0.0, 0.0694], ["N", 0.1667, 0.3333, 0.0694], ["N", 0.3333, 0.6667, 0.0694], ["N", 0.3333, 0.1667, 0.0694], ["N", 0.5, 0.5, 0.0694], ["N", 0.6667, 0.8333, 0.0694], ["N", 0.5, 0.0, 0.0694], ["N", 0.6667, 0.3333, 0.0694], ["N", 0.8333, 0.6667, 0.0694], ["N", 0.8333, 0.1667, 0.0694], ["Ga", 0.0, 0.5, 0.1113], ["Ga", 0.1667, 0.8333, 0.1113], ["Ga", 0.0, 0.0, 0.1113], ["Ga", 0.1667, 0.3333, 0.1113], ["Ga", 0.3333, 0.6667, 0.1113], ["Ga", 0.3333, 0.1667, 0.1113], ["Ga", 0.5, 0.5, 0.1113], ["Ga", 0.6667, 0.8333, 0.1113], ["Ga", 0.5, 0.0, 0.1113], ["Ga", 0.6667, 0.3333, 0.1113], ["Ga", 0.8333, 0.6667, 0.1113], ["Ga", 0.8333, 0.1667, 0.1113], ["N", 0.1667, 0.6667, 0.125], ["N", 0.3333, 1.0, 0.125], ["N", 0.1667, 0.1667, 0.125], ["N", 0.3333, 0.5, 0.125], ["N", 0.5, 0.8333, 0.125], ["N", 0.5, 0.3333, 0.125], ["N", 0.6667, 0.6667, 0.125], ["N", 0.8333, 1.0, 0.125], ["N", 0.6667, 0.1667, 0.125], ["N", 0.8333, 0.5, 0.125], ["N", 0.0, 0.8333, 0.125], ["N", 1.0, 0.3333, 0.125], ["Ga", 0.1667, 0.6667, 0.1669], ["Ga", 0.3333, 1.0, 0.1669], ["Ga", 0.1667, 0.1667, 0.1669], ["Ga", 0.3333, 0.5, 0.1669], ["Ga", 0.5, 0.8333, 0.1669], ["Ga", 0.5, 0.3333, 0.1669], ["Ga", 0.6667, 0.6667, 0.1669], ["Ga", 0.8333, 1.0, 0.1669], ["Ga", 0.6667, 0.1667, 0.1669], ["Ga", 0.8333, 0.5, 0.1669], ["Ga", 0.0, 0.8333, 0.1669], ["Ga", 1.0, 0.3333, 0.1669], ["N", 0.0, 0.5, 0.1806], ["N", 0.1667, 0.8333, 0.1806], ["N", 0.0, 0.0, 0.1806], ["N", 0.1667, 0.3333, 0.1806], ["N", 0.3333, 0.6667, 0.1806], ["N", 0.3333, 0.1667, 0.1806], ["N", 0.5, 0.5, 0.1806], ["N", 0.6667, 0.8333, 0.1806], ["N", 0.5, 0.0, 0.1806], ["N", 0.6667, 0.3333, 0.1806], ["N", 0.8333, 0.6667, 0.1806], ["N", 0.8333, 0.1667, 0.1806], ["Ga", 0.0, 0.5, 0.2226], ["Ga", 0.1667, 0.8333, 0.2226], ["Ga", 0.0, 0.0, 0.2226], ["Ga", 0.1667, 0.3333, 0.2226], ["Ga", 0.3333, 0.6667, 0.2226], ["Ga", 0.3333, 0.1667, 0.2226], ["Ga", 0.5, 0.5, 0.2226], ["Ga", 0.6667, 0.8333, 0.2226], ["Ga", 0.5, 0.0, 0.2226], ["Ga", 0.6667, 0.3333, 0.2226], ["Ga", 0.8333, 0.6667, 0.2226], ["Ga", 0.8333, 0.1667, 0.2226], ["N", 0.1667, 0.6667, 0.2363], ["N", 0.3333, 1.0, 0.2363], ["N", 0.1667, 0.1667, 0.2363], ["N", 0.3333, 0.5, 0.2363], ["N", 0.5, 0.8333, 0.2363], ["N", 0.5, 0.3333, 0.2363], ["N", 0.6667, 0.6667, 0.2363], ["N", 0.8333, 1.0, 0.2363], ["N", 0.6667, 0.1667, 0.2363], ["N", 0.8333, 0.5, 0.2363], ["N", 0.0, 0.8333, 0.2363], ["N", 1.0, 0.3333, 0.2363], ["H", 0.3333, 1.0, 0.2581], ["H", 0.1667, 0.1667, 0.2581], ["H", 0.3333, 0.5, 0.2581], ["H", 0.5, 0.8333, 0.2581], ["H", 0.6667, 0.6667, 0.2581], ["H", 0.6667, 0.1667, 0.2581], ["H", 0.8333, 0.5, 0.2581], ["H", 0.0, 0.8333, 0.2581], ["H", 1.0, 0.3333, 0.2581], ["Al", 0.3453, 0.4967, 0.9405], ["O", 0.8803, 0.5487, 0.9115], ["O", 0.2989, 0.6268, 0.9585], ["O", 0.1119, 0.9228, 0.7445], ["B", 0.0154, 0.2101, 0.7975], ["Al", 0.4262, 0.1591, 0.7041], ["O", 0.5389, 0.7481, 0.8627], ["O", 0.4414, 0.4913, 0.868], ["Al", 0.7428, 0.7807, 0.7368], ["O", 0.7277, 0.9772, 0.9204], ["Al", 0.5949, 0.2978, 0.8118], ["O", 0.0115, 0.1325, 0.9193], ["Al", 0.3048, 0.3266, 0.8786], ["O", 0.4844, 0.7721, 0.8141], ["O", 0.3513, 0.2556, 0.6884], ["O", 0.1299, 0.2802, 0.869], ["O", 0.8299, 0.5122, 0.6846], ["O", 0.7166, 0.1246, 0.7338], ["O", 0.6612, 0.8713, 0.6374], ["O", 0.3061, 0.8771, 0.9237], ["Al", 0.9822, 0.2151, 0.8908], ["Al", 0.165, 0.1893, 0.9423], ["Al", 0.5486, 0.013, 0.7963], ["Al", 0.6759, 0.6677, 0.9462], ["B", 0.1623, 0.062, 0.7481], ["O", 0.0093, 0.9359, 0.6898], ["O", 0.5542, 0.942, 0.6863], ["O", 0.1544, 0.3442, 0.9601], ["O", 0.7008, 0.331, 0.9602], ["O", 0.0675, 0.2451, 0.6898], ["O", 0.29, 0.3407, 0.9173], ["O", 0.9769, 0.4774, 0.9619], ["O", 0.1636, 0.6128, 0.9023], ["O", 0.4892, 0.2096, 0.7394], ["O", 0.5791, 0.2421, 0.6823], ["Al", 0.7099, 0.0809, 0.6965], ["O", 0.0411, 0.4579, 0.854], ["O", 0.9494, 0.6157, 0.8632], ["Al", 0.7063, 0.5983, 0.7912], ["O", 0.3834, 0.1335, 0.8872], ["Al", 0.7998, 0.0587, 0.7565], ["O", 0.6338, 0.1968, 0.7864], ["O", 0.1786, 0.9014, 0.6377], ["O", 0.147, 0.2496, 0.8092], ["O", 0.59, 0.4813, 0.6974], ["O", 0.1361, 0.138, 0.7274], ["Al", 0.7975, 0.0747, 0.8344], ["O", 0.4474, 0.9504, 0.6363], ["O", 0.6629, 0.3863, 0.6389], ["O", 0.3298, 0.4868, 0.6918], ["O", 0.6632, 0.961, 0.7802], ["Al", 0.6753, 0.0419, 0.8937], ["O", 0.2934, 0.8012, 0.8459], ["O", 0.4566, 0.4597, 0.6414], ["O", 0.8443, 0.1803, 0.9605], ["O", 0.622, 0.1503, 0.9124], ["O", 0.2662, 0.5256, 0.8306], ["Al", 0.4365, 0.0284, 0.9037], ["O", 0.534, 0.2158, 0.8454], ["O", 0.3626, 0.3932, 0.7376], ["B", 0.9181, 0.6281, 0.6707], ["O", 0.9004, 0.1556, 0.6348], ["Al", 0.3055, 0.7076, 0.9232], ["O", 0.8193, 0.2436, 0.6792], ["O", 0.9609, 0.344, 0.9097], ["O", 0.3184, 0.9946, 0.6904], ["Al", 0.8304, 0.9882, 0.6499], ["O", 0.7458, 0.4654, 0.812], ["Al", 0.9957, 0.5111, 0.8887], ["Al", 0.9975, 0.3424, 0.9463], ["Al", 0.5043, 0.3459, 0.6637], ["O", 0.0357, 0.7322, 0.6842], ["Al", 0.3317, 0.5024, 0.6552], ["O", 0.5921, 0.6198, 0.8148], ["O", 0.0109, 0.0442, 0.964], ["O", 0.9009, 0.6815, 0.644], ["Al", 0.9283, 0.7229, 0.89], ["Al", 0.4556, 0.6094, 0.8349], ["O", 0.1651, 0.3854, 0.6402], ["Al", 0.5063, 0.8499, 0.6556], ["Al", 0.4806, 0.536, 0.7145], ["O", 0.8768, 0.7224, 0.8111], ["O", 0.2456, 0.1396, 0.7702], ["O", 0.5341, 0.0222, 0.9632], ["O", 0.9189, 0.842, 0.8675], ["Al", 0.9789, 0.0658, 0.7055], ["O", 0.82, 0.9366, 0.8221], ["O", 0.791, 0.6157, 0.9626], ["B", 0.418, 0.1881, 0.8599], ["Al", 0.8609, 0.0071, 0.9428], ["Al", 0.6527, 0.8086, 0.8004], ["O", 0.8544, 0.9661, 0.7348], ["O", 0.6864, 0.6629, 0.9095], ["Al", 0.9427, 0.8768, 0.8314], ["Al", 0.5424, 0.6436, 0.8897], ["Al", 0.6642, 0.2439, 0.7486], ["O", 0.8432, 0.7003, 0.7259], ["O", 0.9398, 0.4226, 0.6422], ["Al", 0.2406, 0.3035, 0.7072], ["O", 0.7378, 0.835, 0.9628], ["Al", 0.2579, 0.164, 0.8087], ["Al", 0.9881, 0.2992, 0.6604], ["O", 0.2971, 0.1759, 0.96], ["O", 0.3737, 0.9597, 0.798], ["Al", 0.018, 0.8207, 0.7156], ["O", 0.9404, 0.2319, 0.82], ["O", 0.3183, 0.2211, 0.8492], ["O", 0.7283, 0.7569, 0.7735], ["O", 0.6204, 0.485, 0.7598], ["Al", 0.7551, 0.3496, 0.6664], ["O", 0.392, 0.1763, 0.6383], ["O", 0.3811, 0.675, 0.6424], ["O", 0.8255, 0.1205, 0.8711], ["O", 0.0699, 0.8308, 0.9132], ["O", 0.6207, 0.0249, 0.832], ["Al", 0.911, 0.598, 0.8259], ["Al", 0.0285, 0.8627, 0.6577], ["O", 0.1339, 0.8055, 0.9606], ["Al", 0.1133, 0.3578, 0.8374], ["O", 0.1372, 0.9708, 0.8204], ["Al", 0.1779, 0.6218, 0.8393], ["Al", 0.2197, 0.8616, 0.8161], ["O", 0.5007, 0.9405, 0.8825], ["Al", 0.4798, 0.8604, 0.8475], ["O", 0.7847, 0.4022, 0.7362], ["O", 0.4212, 0.6396, 0.9152], ["O", 0.0903, 0.6711, 0.8134], ["B", 0.1623, 0.8391, 0.9324], ["Al", 0.6721, 0.1635, 0.948], ["Al", 0.3452, 0.0123, 0.6543], ["Al", 0.7306, 0.5107, 0.7219], ["O", 0.5037, 0.5395, 0.9606], ["O", 0.4424, 0.2943, 0.7986], ["O", 0.9622, 0.1721, 0.7719], ["O", 0.8223, 0.0152, 0.6854], ["O", 0.5825, 0.709, 0.7213], ["Al", 0.4428, 0.3236, 0.7603], ["O", 0.9497, 0.9417, 0.6366], ["Al", 0.8373, 0.4989, 0.9465]]}, "definitions": "The barrier for holes is the channel's valence edge less the insulator's, and that for electrons is the insulator's conduction edge less the channel's. By our own rule, the glass's valence edge passes over one filled level for every 20 anions, which in oxides usually puts it 0.2 to 0.7 eV under the highest, and with nitrogen can put it further. Its conduction edge passes over up to as many empty levels that are spread over fewer than ten atoms.", "run_times": ["r²SCAN and HSE06 on the channel's crystal (4 atoms): 11 s on 16 vCPUs (Intel Xeon).", "melt, quench and vibrations of the glass with PET-MAD, 6 runs (125 atoms): 1,231 to 2,042 s each on 4 vCPUs (AMD EPYC, Intel Xeon).", "r²SCAN relaxation of the glass in the DFT code, 6 runs (125 atoms): 107 to 1,003 s each on 16 vCPUs (AMD EPYC, Intel Xeon).", "levels of the glass in the DFT code, once with HSE06 and twice with dielectric-dependent PBE0, 6 runs (125 atoms): 132 to 288 s each on 16 vCPUs (AMD EPYC, Intel Xeon).", "melt and quench of the insulator on the channel with PET-MAD, 10 runs (307 atoms): 722 to 2,619 s each on 16 vCPUs (AMD EPYC, Intel Xeon).", "r²SCAN relaxation of the stack in the DFT code, 10 runs (397 atoms): 293 to 1,126 s each on 16 vCPUs (AMD EPYC, Intel Xeon)."]}